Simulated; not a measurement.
{"material": "amorphous Mg₆₃Si₃₇ oxide", "family": "silicate, aluminate and oxynitride glasses", "design": {"Al": 0, "Mg": 63, "Sr": 0, "La": 0, "Y": 0, "Sc": 0, "Ta": 0, "Ti": 0, "nitrogen": 0}, "nominal_atomic_percent": {"Mg": 26.58, "Si": 15.61, "O": 57.81}, "method": "A learned potential (a NEP fitted to r²SCAN) cooled 16 melts of about 399 atoms from 3822 K at 7 K/ps in LAMMPS. Anions were kept from pairing in the melts, and any percentage of N in the name is of the anions. The densities and neighbours are the potential's, at 300 K, over the 16 that stayed amorphous. The mean coordination counts the anions around a cation, which lie within 2.7 Å of Mg and 2.1 Å of Si. The neighbours are counted in the same way. The rest are means over small cells, which the potential quenched faster. r²SCAN in the DFT code relaxed the atoms without spin, in a cell whose volume the potential had set, and HSE06 was run on the result. A gap lies between a cell's highest filled and lowest empty levels at Γ, so tail and defect states count. The formation energy is from the elements' crystals and O₂ and N₂ molecules, with no correction. The quench is many orders of magnitude faster than any real melt's, and the glass has no hydrogen or pores, so a deposited film may be denser or lighter. This composition may crystallise or unmix when it is really melted.", "check_against_measurements": {"summary": "This method's density was compared with 56 measurements on bulk silicate, aluminate and oxynitride glasses, of which 23 were new after the potential's last refit. It was 4% low on average and 11% low at worst, in the only glass with Ta, and a change between two glasses was off by 3.7% (root mean square). Only one glass had Ti, and every one with nitrogen also had Mg, Sr, Sc, Y or La. The number density is the same quantity over the known mean mass, so it has the same errors. No deposited film was compared, and nor was any gap, formation energy or coordination number.", "properties": {"density": {"bar": "met", "least_change_taken_as_resolved": "8%"}, "number density": {"bar": "met", "least_change_taken_as_resolved": "8%"}}}, "density_g_per_cm3": {"mean": 2.755, "standard_error": 0.007}, "atoms_per_nm3": {"mean": 82.561, "standard_error": 0.22}, "mean_coordination": {"mean": 4.545, "standard_error": 0.012}, "formation_energy_ev_per_atom": {"mean": -2.92, "standard_error": 0.005}, "r2scan_gap_ev": {"mean": 4.209, "standard_error": 0.069}, "hse06_gap_ev": {"mean": 5.3, "standard_error": 0.069}, "each_glass_density_g_per_cm3": [2.753, 2.738, 2.734, 2.764, 2.771, 2.712, 2.791, 2.767, 2.714, 2.774, 2.766, 2.715, 2.721, 2.797, 2.796, 2.763], "neighbours": {"Mg": {"O": {"number": 4.865, "distance_angstrom": 2.086}}, "Si": {"O": {"number": 4.001, "distance_angstrom": 1.637}}}, "small_cells": {"asked": 6, "relaxed": 6, "with_hse06": 6, "whose_relaxation_ended_early": 0, "with_crystalline_order": 0}, "run_times": ["a learned potential's quench at 7 K/ps in LAMMPS, 4 melts to a run, 4 runs (398 to 401 atoms): 4,139 to 4,222 s each on 4 vCPUs (AMD EPYC).", "a learned potential's quench of 6 small cells in LAMMPS (78 atoms): 227 s on 4 vCPUs (AMD EPYC).", "r²SCAN relaxation, 6 runs (78 to 81 atoms): 19 to 75 s each on 16 vCPUs (Intel Xeon).", "r²SCAN single point, 6 runs (78 to 81 atoms): 8 to 31 s each on 16 vCPUs (AMD EPYC, Intel Xeon).", "HSE06 single point, 6 runs (78 to 81 atoms): 12 to 30 s each on 16 vCPUs (AMD EPYC, Intel Xeon)."]}